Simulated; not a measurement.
{"formula": "Ba3In2(PO4)4", "space_group": "P2_1/c", "property": "elastic stiffness", "method": {"name": "r²SCAN, from the stresses under strains of about 1% with the atoms relaxed, at 0 K", "program": "dft", "known_error": "In our tests of r²SCAN on semiconductors and insulators without moments, the bulk modulus was typically 6% from the measured one (167 crystals), and the shear modulus 4%, mostly too high (57)."}, "notes": ["The constants are the independent ones, in Voigt's notation, with x along a and y in the plane of a and b.", "The first three moduli are a polycrystal's, as Hill's means of Reuss's and Voigt's bounds, and they give the sound speeds and the Debye temperature. The hydrostatic bulk modulus is a single crystal's, in the limit of zero pressure. The minimum conductivity is Cahill's estimate of what vibrations alone would carry in the same solid fully disordered, at high temperature, and isn't the crystal's.", "An elastically stable crystal can still have unstable vibrations.", "The remaining notes are on the crystal's structure and ground state.", "The gap in r²SCAN is typically 20 to 30% too narrow, by our tests."], "values": {"bulk_modulus_GPa": 57.5, "shear_modulus_GPa": 34.8, "young_modulus_GPa": 86.9, "poisson_ratio": 0.25, "elastically_stable": true, "elastic_constants_GPa": {"C11": 56.4, "C12": 39.4, "C13": 49.3, "C22": 100, "C23": 32.3, "C33": 169, "C44": 28.5, "C55": 45.0, "C66": 57.0, "C15": 3.5, "C25": 8.0, "C35": 0.8, "C46": -0.6}, "density_g_per_cm3": 4.79, "hydrostatic_bulk_modulus_GPa": 51.9, "bulk_modulus_bounds_GPa": [51.9, 63.1], "shear_modulus_bounds_GPa": [29.8, 39.8], "universal_anisotropy_index": 1.9, "bulk_over_shear_modulus": 1.65, "young_moduli_along_x_y_z_GPa": [32.4, 71.8, 126], "linear_compressibilities_along_x_y_z_per_TPa": [13.9, 4.33, 1.04], "longitudinal_sound_speed_km_per_s": 4.66, "transverse_sound_speed_km_per_s": 2.7, "mean_sound_speed_km_per_s": 2.99, "debye_temperature_K": 368, "minimum_lattice_thermal_conductivity_W_per_m_K": 0.95}, "structure": {"cell": {"a": 8.781, "b": 9.673, "c": 9.177, "beta": 114.71}, "sites": [["Ba", "2a", 0, 0, 0], ["Ba", "4e", 0.2705, 0.1823, 0.4373], ["In", "4e", 0.2593, 0.6292, 0.2601], ["P", "4e", 0.0432, 0.6308, 0.8623], ["P", "4e", 0.4157, 0.5855, 0.679], ["O", "4e", 0.0356, -0.0085, 0.7193], ["O", "4e", 0.0849, 0.7039, 0.733], ["O", "4e", 0.081, 0.221, 0.6046], ["O", "4e", 0.2019, 0.5918, 0.0118], ["O", "4e", 0.2942, 0.623, 0.5063], ["O", "4e", 0.341, 0.0366, 0.232], ["O", "4e", 0.4068, 0.0554, 0.8098], ["O", "4e", 0.4396, 0.7131, 0.7908]], "relaxed_in": "r²SCAN", "starting_structure": "a calculated one from the Materials Project"}, "ground_state": {"method": "r²SCAN", "program": "dft", "energy_above_hull_meV_per_atom": 0, "magnetic_order": "none"}, "run_times": {"this_property": ["r²SCAN relaxation in a fixed cell for the elastic constants, 9 runs (50 atoms, 36 k-points): from 28 s (3 steps) to 82 s (6 steps) on 16 vCPUs (AMD EPYC), summing to 7.8 min."]}}